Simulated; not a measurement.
{"formula": "ZnMnF4", "space_group": "Pnc2", "property": "effective masses", "method": {"name": "r²SCAN+U without spin–orbit coupling or phonons, as the bare bands' conductivity masses, averaged over each edge's carriers at 300 K", "program": "The DFT code and BoltzTraP2 26.3.1"}, "notes": ["A carrier's mass is the harmonic mean over directions.", "The distance to the next band is the least at one k-point, among the states within 0.1 eV of the edge.", "The moments are held in their order, which a real crystal may have lost at 300 K. Another order, even of nearly the same energy, can halve or double a heavy mass.", "These masses can depend strongly on the U, and with the same U two codes differed by a quarter in one of our tests. Real carriers in such a crystal may hop as small polarons, which are left out.", "Coordinates of k are in the reciprocal axes of the conventional cell.", "The remaining notes are on the crystal's structure and ground state.", "In our tests on five chlorides and bromides, the gap in r²SCAN with a U was up to 1.5 eV too narrow. We have tested no fluoride, whose gap may be several eV too narrow.", "r²SCAN+U can choose the wrong magnetic order, or give one to a crystal that really has none."], "caution": "Some of these results are doubtful; see the notes after them.", "values": {"electron_mass_mₑ": 0.5, "electron_masses_by_direction_mₑ": {"along a": 0.49, "along c": 0.49, "along b": 0.51}, "electron_density_of_states_mass_mₑ": 0.49, "effective_density_of_conduction_states_at_300_K_per_cm3": 8.6e+18, "conduction_bottom_at": "Γ", "distance_to_the_next_conduction_band_of_its_spin_eV": 2.48, "hole_mass_mₑ": 14, "hole_masses_by_direction_mₑ": {"along c": 11, "along a": 13, "along b": 21}, "hole_density_of_states_mass_mₑ": 16, "effective_density_of_valence_states_at_300_K_per_cm3": 1.6e+21, "valence_top_at": "zone-boundary point k = (0.5, 0, 0)", "distance_to_the_next_valence_band_of_its_spin_eV": 0.01}, "structure": {"cell": {"a": 5.258, "b": 4.83, "c": 5.726}, "sites": [["Zn", "2a", 0, 0, 0], ["Mn", "2b", 0.5, 0, 0.3369], ["F", "4c", 0.1631, 0.2385, 0.2721], ["F", "4c", 0.3202, 0.7184, 0.5535]], "relaxed_in": "r²SCAN+U (U = 1.7 eV on Mn)", "starting_structure": "a calculated one from the Alexandria database"}, "ground_state": {"method": "r²SCAN+U", "program": "dft", "energy_above_hull_meV_per_atom": 5, "magnetic_order": "antiferromagnetic"}, "notes_on_the_results": {"on_the_method": {"known_error": "We have no test on magnets or on bands as narrow as its holes', whose masses depend strongly on the functional and the U, and whose real carriers often hop as small polarons."}}, "run_times": {"this_property": ["r²SCAN+U single point with band energies, 5 runs (12 atoms, 256 k-points, spin-polarised): from 25 s (bands at 114 k-points) to 48 s (bands at 320 k-points) on 16 vCPUs (AMD EPYC), summing to 2.8 min.", "BoltzTraP2, band interpolation and Boltzmann transport (12 atoms, 6 bands, 528 irreducible k-points): 11 s on 4 vCPUs (AMD EPYC).", "Together these used 46 vCPU-minutes."]}}